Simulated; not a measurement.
{"formula": "Cu2MnTe4", "space_group": "Imma", "property": "magnetic ground state among collinear orders", "method": {"name": "r²SCAN", "program": "dft", "known_error": "On metals of V to Ni other than oxides and halides in our tests, it told rightly whether a magnet has a net moment or is an antiferromagnet in 82 of 96, made strong magnets' net moments 14% too large on average, and gave moments to 13 of 22 that have no magnetic order. Its competing phases and elements may have used any of our builds. Put on one zero, their energies agreed within 0.13 meV per atom in nine of ten, but about one magnetic run in fifty ended in another state."}, "notes": ["The moments are spins alone, and a site's is that within a sphere whose radius is about 0.4 of its atom's shortest bond.", "A label such as Cu2 counts that element's sites, in the structure's order.", "The values with spin–orbit coupling rest on a further run, with no atom moved and the spins started along c. All the others leave it out.", "The polarisation is averaged over about 0.1 eV.", "Moments that are too large can reverse the polarisation's sign, as they do in iron.", "In our tests r²SCAN made most magnetic metals' net moments too large, a few by over half. A weak moment can be several times too large, and even a large one may not be real."], "caution": "Some of these results are doubtful; see the notes after them.", "structure": {"cell": {"a": 7.827, "b": 7.867, "c": 11.243}, "sites": [["Cu", "4a", 0, 0, 0], ["Cu", "4e", 0, 0.25, 0.6197], ["Mn", "4c", 0.25, 0.25, 0.25], ["Te", "8h", 0, 0.0097, 0.245], ["Te", "8i", 0.234, 0.25, 0.0082]], "relaxed_in": "r²SCAN", "starting_structure": "a calculated one from the Alexandria database"}, "values": {"magnetic_order": "ferromagnetic", "kind_of_order_is_decided_in_this_method": true, "net_moment_μB_per_formula_unit": 3.28, "magnetisation_T": 0.22, "site_moments_μB": {"Cu2": -0.05, "Mn": 3.73, "Te1": -0.1, "Te2": -0.06}, "spin_polarisation_at_fermi_level_percent": 13, "with_spin_orbit": {"sizes_of_spin_moments_μB": {"Mn": 3.73}, "net_spin_moment_μB_per_formula_unit": 3.08}, "without_it_on_the_same_k_points": {"sizes_of_spin_moments_μB": {"Mn": 3.72}, "net_spin_moment_μB_per_formula_unit": 3.02}, "list_of_orders": [{"order": "parallel spins", "energy_meV_per_magnetic_atom": 0}, {"order": "spins opposed in all of the Mn–Mn pairs at 3.82 Å and all at 7.04 Å", "energy_meV_per_magnetic_atom": 14.7}, {"order": "spins opposed in none of the Mn–Mn pairs at 3.82 Å and 1/4 at 7.04 Å", "energy_meV_per_magnetic_atom": 17.6}, {"order": "spins opposed in none of the Mn–Mn pairs at 3.82 Å and half at 7.04 Å", "energy_meV_per_magnetic_atom": 28}]}, "ground_state": {"method": "r²SCAN", "program": "dft", "energy_above_hull_meV_per_atom": 61}, "notes_on_the_results": {"notes": ["By their coarse meshes of k-points, the list's energies can be several meV off.", "This is the lowest state found from eight collinear starts. The list's distances and energies, per Mn, are from rougher runs with fewer k-points, on the structure to which parallel spins first relaxed. With the two compared states relaxed and with the full k-points, the best other state lies 22 meV per Mn higher. The list leaves out further states, from +36 up."]}}